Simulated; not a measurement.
{"formula": "Ba3Ga2NbO9", "space_group": "P-3m1", "property": "magnetic moments under pressure", "method": {"name": "r²SCAN, from cells of slightly less and more volume with the shape and atoms relaxed, at 0 K", "program": "dft", "known_error": "In our tests of r²SCAN on three strongly magnetic metals, the net moment's fall with pressure was within 12% of the measured one in two of them, but three times too small in YFe₂, and in 29 crystals whose d ln m/d ln V was 1 or more, another meta-GGA found no magnetic order in half, and typically differed by a factor of two in the rest."}, "notes": ["The remaining notes are on the crystal's structure and ground state.", "r²SCAN can give a metal moments that are too large, or that the real one lacks, and can choose the wrong order."], "caution": "The crystal's structure or ground state is in some doubt; see the notes after the results.", "structure": {"cell": {"a": 5.671, "c": 7.026}, "sites": [["Ba", "1a", 0, 0, 0], ["Ba", "2d", "1/3", "2/3", 0.3268], ["Ga", "2d", "1/3", "2/3", 0.8298], ["Nb", "1b", 0, 0, 0.5], ["O", "3e", 0.5, 0, 0], ["O", "6i", 0.1658, 0.8342, 0.6645]], "relaxed_in": "r²SCAN", "starting_structure": "a calculated one from the Alexandria database"}, "values": {"log_moment_slope_with_log_volume": 0.24, "hydrostatic_bulk_modulus_GPa": 160}, "ground_state": {"method": "r²SCAN", "program": "dft", "energy_above_hull_meV_per_atom": 68, "magnetic_order": "ferromagnetic", "kind_of_order_is_decided_in_this_method": false}, "notes_on_the_results": {"notes": ["With 2% less and more volume (steps of 0.02 in ln V), and the shape and atoms relaxed, in the same magnetic order, the pressure changes by +3.34 and −3.05 GPa, which is a bulk modulus of 160 GPa. Each 1% of volume changes a by 0.34% and c by 0.33%.", "The integral of the spin density's size, which is 0.08 μB per atom, changes by −0.46% when squeezed and by +0.49% when stretched, so d ln m/d ln V is 0.24. The net moment doesn't change.", "The remaining notes are on the crystal's structure and ground state.", "The magnetic order is undecided, since the lowest states are too close to rank with confidence.", "The ground state's Fermi level lies about 0.3 eV below a gap of about 3.5 eV, with 1 hole between them for every 15 atoms. The crystal's carriers and moments are those of holes in its anions' p bands. A functional without exact exchange spreads such holes too far, and so can a hybrid on the same symmetric structure. A real crystal would probably trap them, on single anions or in bonds between two, and not be a magnetic metal."]}, "run_times": {"this_property": ["r²SCAN relaxation in a fixed cell, 5 runs (15 atoms, 525 k-points, spin-polarised): from 35 s (3 steps) to 56 s (4 steps) on 16 vCPUs (Intel Xeon), summing to 3.6 min."]}}